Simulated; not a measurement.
{"formula": "C10H13ClN2O4", "space_group": "P2_1", "property": "band gap", "method": {"name": "HSE06, without phonons or spin–orbit coupling, but for the values that name the coupling", "program": "dft", "known_error": ""}, "notes": ["HSE06's band edges were sought on its k-mesh, at points where the ground state's bands lie at or near their edges, and where its own levels pointed to a narrower gap. So a place that symmetry doesn't fix is usually taken from those bands, and is only rough.", "Coordinates of k are in the reciprocal axes of the conventional cell."], "values": {"band_gap_eV": 3.6, "gap_type": "indirect, but nearly direct", "valence_top_at": "near k = (0.49, 0.22, −0.52)", "conduction_bottom_at": "Γ", "least_direct_gap_eV": 3.63, "least_direct_gap_at": "Γ", "band_gap_with_spin_orbit_eV": 3.59}, "structure": {"cell": {"a": 4.719, "b": 8.148, "c": 15.039, "beta": 97.14}, "sites": [["C", "2a", 0.0117, 0, 0.2859], ["C", "2a", 0.0082, 0.5933, 0.5627], ["C", "2a", 0.0663, 0.5951, 0.875], ["C", "2a", 0.1051, 0.1047, 0.357], ["C", "2a", 0.103, 0.7748, 0.8531], ["C", "2a", 0.1366, 0.0113, 0.1993], ["C", "2a", 0.1997, 0.3837, 0.7041], ["C", "2a", 0.2179, 0.4766, 0.5547], ["C", "2a", 0.3172, 0.3711, 0.6245], ["C", "2a", 0.3411, 0.9594, 0.7684], ["H", "2a", 0.0613, 0.1716, 0.4938], ["H", "2a", 0.147, 0.9701, 0.0308], ["H", "2a", 0.1086, 0.6038, 0.0129], ["H", "2a", 0.1798, 0.8881, 0.1754], ["H", "2a", 0.1409, 1.0007, 0.7311], ["H", "2a", 0.2087, 0.1709, 0.0321], ["H", "2a", 0.2706, 0.1943, 0.3497], ["H", "2a", 0.2731, 0.3035, 0.7599], ["H", "2a", 0.2716, 0.5318, 0.8834], ["H", "2a", 0.3385, 0.0784, 0.2087], ["H", "2a", 0.4051, 0.0396, 0.8253], ["H", "2a", 0.4811, 0.2816, 0.6157], ["H", "2a", 0.5071, 0.9516, 0.7246], ["O", "2a", 0.047, 0.3831, 0.1235], ["O", "2a", 0.2327, 0.5505, 0.4072], ["O", "2a", 0.3057, 0.7938, 0.8004], ["O", "2a", 0.4698, 0.8653, 0.5352], ["N", "2a", 0.0528, 0.0831, 0.0388], ["N", "2a", 0.335, 0.4635, 0.4701], ["Cl", "2a", 0.4807, 0.7764, 0.0479]], "relaxed_in": "r²SCAN+rVV10", "starting_structure": "a measured one from the Crystallography Open Database"}, "ground_state": {"method": "r²SCAN+rVV10", "program": "dft", "energy_above_hull_meV_per_atom": 299, "band_gap_eV": 2.65, "magnetic_order": "none"}, "notes_on_the_results": {"notes": ["The gap with spin–orbit coupling is HSE06's, less the 0.01 eV that the coupling takes from the gap in r²SCAN on this structure.", "The remaining notes are on the crystal's structure and ground state.", "Its volume ends 6% smaller than in the measured structure from which it began. The calculation leaves out thermal and zero-point expansion."]}, "run_times": {"this_property": ["HSE06 single point with band energies (60 atoms, 20 k-points, bands at 7 k-points): 81 s on 32 vCPUs (Intel Xeon).", "r²SCAN single point, 2 runs (60 atoms): 6 s (16 k-points) and 41 s (72 k-points) on 16 vCPUs.", "r²SCAN single point with band energies, 2 runs (60 atoms, 16 k-points): 11 s (bands at 10 k-points) and 55 s (bands at 52 k-points) on 16 vCPUs.", "r²SCAN+SOC single point with band energies (60 atoms, 16 k-points, with a search for the band edges over many further k-points): 2.7 min on 16 vCPUs (Intel Xeon).", "Together these used 2.0 vCPU-hours.", "Of these, the runs added for a study of the band edges with spin–orbit coupling (methods run: r²SCAN, r²SCAN+SOC) used 74 vCPU-minutes.", "A calculation may also rest on runs that weren't added for it."]}}